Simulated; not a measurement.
{"formula": "Fe5RhIr2", "space_group": "I4/mmm", "property": "orbital make-up of the electronic states", "method": {"name": "r²SCAN, with Löwdin's projections of the states", "program": "our DFT code", "known_error": "In our tests on 61 crystals, our DFT code and VASP agreed within 0.05 eV on a centre and 1 point on a share nine times in ten, but another choice of orbitals often changes a share by 10 to 60% of itself, and typically moves a centre by 0.1 eV, or by 0.3 for an early metal's d and 0.7 for a metal's p."}, "notes": ["Our DFT code projects the states on free atoms' orbitals, made orthogonal by Löwdin's method, and our own script averages over energy, so counts and shares are approximate.", "A shell's centre is the mean energy of the middle 80% of its filled states, over all its element's atoms, and its marks are the means around their 10% and 90% points. Its count includes its share of the bonds, so a formally empty shell has one too.", "Energies are from the Fermi level, and states are counted down to −12 eV. A shell may have gaps between its marks, so its centre is a mean and needn't be a level. Weight in a distant band can pull a mark far out, and the centre too.", "Densities of states are of both spins, and are converged to about 5%, except beside narrow peaks and in dips. Those at the Fermi level are averaged over about 0.1 eV, so beside a steep edge they take in its tail.", "The rest of the states lies in shells that aren't named, such as most elements' outer s, or in no orbital, as between the atoms. Most metals' empty p shells aren't projected on, so their neighbours' counts and shares take in part of that weight.", "These states are calculated without spin–orbit coupling, which would split Ir 5d.", "The remaining notes are on the crystal's structure and ground state.", "The magnetic orders were compared without spin–orbit coupling, which is strong on Rh and Ir, and can change which is lowest.", "r²SCAN can give a metal moments that are too large, or that the real one lacks, and can choose the wrong order."], "structure": {"cell": {"a": 5.955, "c": 5.936}, "sites": [["Fe", "2a", 0, 0, 0], ["Fe", "8f", 0.25, 0.25, 0.25], ["Rh", "2b", 0, 0, 0.5], ["Ir", "4c", 0, 0.5, 0]], "relaxed_in": "r²SCAN", "starting_structure": "a calculated one from the Alexandria database"}, "values": {"filled_shells": {"Fe 3d": {"electrons_per_atom": 6.5, "centre_eV": -3.42, "lower_mark_eV": -5.6, "upper_mark_eV": -1.2}, "Rh 4d": {"electrons_per_atom": 8.4, "centre_eV": -3.35, "lower_mark_eV": -5.7, "upper_mark_eV": -1.5}, "Ir 5d": {"electrons_per_atom": 8.1, "centre_eV": -3.52, "lower_mark_eV": -5.9, "upper_mark_eV": -1.3}}, "states_at_the_fermi_level_per_eV_per_atom": 0.29, "mean_states_per_eV_per_atom_in_ranges_from_the_fermi_level": {"−1.5 to 0 eV": 0.71, "−0.3 to 0 eV": 0.22, "0 to 0.3 eV": 0.57, "0 to 1.5 eV": 0.95}, "shares_at_the_fermi_level_percent": {"Fe 3d": 64, "Ir 5d": 12, "Rh 4d": 7, "the rest": 17}, "states_at_the_fermi_level_per_eV_per_atom_of_its_element": {"Fe 3d": 0.3, "Rh 4d": 0.16, "Ir 5d": 0.14}}, "ground_state": {"method": "r²SCAN", "program": "our DFT code", "energy_above_hull_meV_per_atom": 0, "magnetic_order": "ferromagnetic"}, "notes_on_the_results": {"notes": ["Within 1.5 eV of the Fermi level the density of states, per eV and atom and averaged over about 0.1 eV, is highest (1.26) at +1.30 eV. Within 1.5 eV of the Fermi level it is lowest (0.21) at −0.15 eV."]}, "run_times": {"this_property": ["Our DFT code, r²SCAN single point with density of states (8 atoms, 9×9×9 k-mesh, 16×16×16 k-mesh for the density of states, spin-polarised): 46 s on 16 vCPUs (AMD EPYC)."]}}